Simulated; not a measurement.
{"series": "Metals through monolayer 1T-SnS₂ with no defect", "what_changes": "the metal", "about": "These values are gathered from the members' own records, and the series may have further members that aren't given here. A pair of members is compared in the methods that have both. The methods disagree on it if two put it in opposite orders, each by more than any stated margin, and it's otherwise too close to tell if one is within that margin. Signs are counted likewise. A percentage is null where the mean size is within the margin. Agreement between methods doesn't show that they're right.", "quantities": [{"quantity": "the barrier for one neutral atom to pass through, from where it lands on the upper face (0 where it falls into the opening; a low one can hide a deep trap, as it leaves out the energy to get away), in eV"}, {"quantity": "the atom's binding energy in the deepest minimum that was found at the opening with the sheet's atoms in their places, from the free atom (positive where it binds), in eV", "methods_and_checks": ["Plane-wave PAW DFT in our DFT code, on a neutral, free-standing sheet. r²SCAN+rVV10 (in TaS₂ and NbS₂, rev-vdW-DF2) relaxed the minima and paths, which the learned potential PET-MAD-S 1.6 proposed, and the other functionals are single points at its structures. The barriers are unchecked, as we found no measured one for a metal's passage through a known opening. Against related measurements, mostly on supported sheets or bulk crystals, r²SCAN+rVV10 missed two of our marks. Taking a top under the free atom's energy plus 0.3 eV as passable, it gave 4 of 5 reported outcomes (3 of them inferred with DFT's help), but not the only one that was blocked, Au at bilayer silica. For K on graphene it gave a binding 46% (0.46 eV) stronger, and a height just over 7% lower, than those on graphite, against marks of 25% and 7%. It met our marks on 6 bond lengths in graphene's holes (1.2% off on average; 4 are EXAFS fits of N-doped carbon powders) and on adatoms' sites and magnetism (5 of 6 right, but not Co's site). The search can miss a lower path or minimum. A second one, with other random starts and twice the effort, moved 5 of 58 random cases' barriers by over 0.1 eV: one down by 0.4 eV (53%), and four up by 8 to 14%. Another learned potential led DFT to a barrier over 0.1 eV lower in 2 of 27 (by 4 to 5%), and to such a deeper minimum in 1 of 28 (by 7% of its binding). Cells about twice as large moved 10 barriers by 0.05 eV on average (1.5% of their mean, but 45% of the smallest), and their binding energies by up to 7%, though the cases that depend most on the k-mesh weren't among them. In 4 cases VASP, on the same structures, differed by up to 0.02 eV in the barrier (at most 8%) and up to 0.13 eV in the binding energy (29% of that one)."], "agreement": {"margin": 0.1, "all methods": {"on_each_pair's_order": {"agree": 595, "disagree": 33, "too_close_to_tell": 38}}, "HSE06+rVV10 against r²SCAN+rVV10": {"on_each_pair's_order": {"agree": 622, "disagree": 6, "too_close_to_tell": 38}, "mean_difference": -0.259, "mean_absolute_difference_as_percent_of_the_mean_size": 8.1}, "rev-vdW-DF2 against r²SCAN+rVV10": {"on_each_pair's_order": {"agree": 609, "disagree": 18, "too_close_to_tell": 39}, "mean_difference": 0.26, "mean_absolute_difference_as_percent_of_the_mean_size": 10.6}, "RPBE against r²SCAN+rVV10": {"on_each_pair's_order": {"agree": 618, "disagree": 17, "too_close_to_tell": 31}, "mean_difference": -0.516, "mean_absolute_difference_as_percent_of_the_mean_size": 14.7}}}]}